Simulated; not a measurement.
{"step": "cyclo[C(CHCH2)CHCHCHCH]* + O* → cyclo[C(CHCH)CHCHCHCH]* + OH*", "face": "Co(0001)", "about": "Part of a network of reactions for the thermal atomic layer deposition of Co on itself. The slab was cut from the crystal at rev-vdW-DF2's lattice (a = 2.478, c = 4.003 Å), and is 6.0 Å thick, with its lowest 50% of atoms held. It's a magnet in rev-vdW-DF2, with up to 1.7 μB on an atom, and the learned potentials that proposed its structures take no spin. In rev-vdW-DF2's tests of this slab with Cl, CO and an adatom, a finer k-mesh than the energies' moved an energy of adsorption by up to 0.02 eV (1.2%), a wider cell (where the site was the same) by 0.01 eV (0.7%), and more held layers by 0.02 eV (0.9%), where the percentages are of those energies' mean size. r²SCAN+rVV10 makes the clean slab a stronger magnet than rev-vdW-DF2 does (1.80 μB an atom against 1.67), and can stand apart on it: counted from CH₄ and H₂, it puts a C atom 0.67 eV higher, against at most 0.13 on the pure metals without spin.", "method": "Plane-wave PAW DFT in our DFT code. rev-vdW-DF2 made the structures and vibrations, from starts that learned potentials proposed, and r²SCAN+rVV10, optB88-vdW and RPBE are single points on those structures. optB88-vdW is close kin to rev-vdW-DF2, so their agreement shows little, and RPBE has no dispersion, so it binds large fragments too weakly. A star marks what is adsorbed. Each fragment is alone in its cell on a clean face, where a film that grows is crowded and rough. Energies are electronic, with no zero-point energy unless they say so. The slab is Co64, with its lowest 32 atoms held, in a cell of 0.85 nm² by 22.5 Å, with a dipole correction. Its k-mesh is 2×2 shifted for structures and 3×3 shifted for energies, which are extrapolated from a Gaussian smearing of 0.2 eV. Each energy had a search for lower electronic states. rev-vdW-DF2's also tested for a magnet, and the other methods have spin only where it found one. Wavenumbers are with the slab held still, so by the reduced mass the stretch of a bond to one of its atoms is too low, by up to about half where that atom is much the lighter. Reactants and products are each at their lowest found, and apart, from runs that aren't among those timed here. Atoms count as bonded within 1.22 times the sum of their covalent radii plus 0.1 Å, and hollows of different stacking aren't told apart.", "search": "The learned potential PET-MAD began 18 scans and 40 guesses with the bonds half made, and refined the lowest, which it also tried at 24 other places. Another learned potential climbed from 32 copies of the lowest tops. DFT tried 3 of the lowest paths, and a lower one may exist. Moves between sites and conformers are taken to be faster than the step. One calculator jumped between all these structures, which is the likely cause of any warning on its trajectory's energy.", "known_errors": ["Against 15 barriers of small molecules on Ru, Rh, Ir and NiAl, derived from measurements (three are those of functionals that match molecular beams, one of them RPBE), the mean absolute error was 0.41 eV (46% of the mean size) in rev-vdW-DF2, 0.50 (55%) in r²SCAN+rVV10, 0.35 (39%) in optB88-vdW and 0.16 (18%) in RPBE. On average rev-vdW-DF2 put the 7 from the gas 0.56 eV (77%) too low, the 5 splittings on the surface 0.29 eV (31%) too low and the 3 recombinations 0.28 eV (22%) too high. In rev-vdW-DF2, 29 differences between them of over 0.2 eV (0.87 on average) were 58% off, and 86% had the right sign. So rev-vdW-DF2 missed our pass mark (0.2 eV and 25%, with differences under 50% off and 85% right in sign). RPBE met it. Trends between faces are barely tested. No measured case had a halogen, a precursor or a large ligand, or was on Mo or a silicide.", "A random 162 steps were searched again on PET-MAD alone, about three times as hard and from another seed. In rev-vdW-DF2 its top was over 0.1 eV lower (about 14% of a typical barrier) in 24, and that much higher in 11. Only 10 of the lower ones were converged saddles that lead to the products, and those were at most 0.5 eV lower.", "As a test of the program alone, VASP made r²SCAN+rVV10 single points on the same structures for 1099 steps of smaller fragments without spin. Its barriers differed from our DFT code's by a mean 0.004 eV (0.6% of their mean size), and by at most 0.03."], "outcome": "The top is a saddle that was converged on DFT's forces, with a negative curvature along its mode. DFT relaxations from its two sides gave the structures before and after it. Those could stop at 0.05 eV/Å, so either may be a shelf and no true minimum.", "top_above_the_reactants_eV": {"rev-vdW-DF2": 1.09, "r²SCAN+rVV10": 0.85, "optB88-vdW": 1.16, "RPBE": 1.1, "range": "0.31 eV, 30% of their mean size (0.31 eV without RPBE)"}, "reaction_energy_eV": {"rev-vdW-DF2": 0.29, "r²SCAN+rVV10": 0.02, "optB88-vdW": 0.33, "RPBE": 0.31, "range": "0.31 eV, 131% of their mean size (0.31 eV without RPBE)", "signs": "too near zero to tell"}, "rates": {"about": "By transition-state theory, at kT/h over the highest in free energy of the top and the two sides, with no tunnelling, diffusion or count of equivalent paths. Where two fragments meet, a constant is per site, and is to be multiplied by both coverages. The adsorbate's atoms vibrate harmonically on a rigid slab, with imaginary modes and those under 50 cm⁻¹ raised to that, which understates the entropy of what is loosely bound.", "°C": [200, 300, 400], "forward": {"rev-vdW-DF2_zero_point_change_to_the_top_eV": -0.15, "rev-vdW-DF2_prefactor_over_the_top_at_300_°C_per_s": "8.0e+12", "log10_rate_constant_per_s": {"rev-vdW-DF2": [2.8, 4.6, 5.9], "r²SCAN+rVV10": [5.3, 6.7, 7.7], "optB88-vdW": [2.1, 4.0, 5.4], "RPBE": [2.6, 4.5, 5.8], "range": [3.2, 2.7, 2.3], "range_without_RPBE": [3.2, 2.7, 2.3]}}, "backward": {"rev-vdW-DF2_zero_point_change_to_the_top_eV": -0.11, "rev-vdW-DF2_prefactor_over_the_top_at_300_°C_per_s": "5.0e+12", "log10_rate_constant_per_s": {"rev-vdW-DF2": [5.3, 6.6, 7.5], "r²SCAN+rVV10": [5.0, 6.4, 7.3], "optB88-vdW": [5.0, 6.4, 7.3], "RPBE": [5.3, 6.6, 7.5], "range": [0.3, 0.2, 0.2], "range_without_RPBE": [0.3, 0.2, 0.2]}}}, "in_rev-vdW-DF2": {"apart": {"cyclo[C(CHCH2)CHCHCHCH]*": "C to 3 Co; C to 1 Co (×5)", "O*": "O to 3 Co", "cyclo[C(CHCH)CHCHCHCH]*": "C to 3 Co; C to 1 Co (×6)", "OH*": "O to 3 Co"}, "along_the_path": {"before": {"eV_against_the_top_on_the_structures_mesh": -1.05, "parting_C1–H3_Å": 1.09, "forming_H3–O15_Å": 2.57, "bonded": "C to 1 Co (×7); O to 3 Co"}, "top": {"eV_against_the_top_on_the_structures_mesh": 0.0, "parting_C1–H3_Å": 1.46, "forming_H3–O15_Å": 1.25, "bonded": "C to 3 Co; H to 1 Co; C to 1 Co (×6); O to 3 Co"}, "after": {"eV_against_the_top_on_the_structures_mesh": -0.48, "parting_C1–H3_Å": 2.44, "forming_H3–O15_Å": 0.98, "bonded": "C to 3 Co; C to 1 Co (×6); O to 2 Co"}}, "at_the_top": {"bonds_to_the_slab_Å": {"C1–Co(s)": [2.09, 2.1, 2.21], "H3–Co(s)": [1.82], "C4–Co(s)": [2.04], "C6–Co(s)": [2.36], "C7–Co(s)": [2.02], "C9–Co(s)": [2.16], "C11–Co(s)": [2.14], "C13–Co(s)": [2.05], "O15–Co(s)": [1.91, 1.92, 2.16]}, "own_bonds_Å": {"C1–C4": 1.43, "C4–C6": 1.45, "C6–C7": 1.46, "C7–C9": 1.47, "C9–C11": 1.44, "C6–C13": 1.46, "C11–C13": 1.46, "H3–O15": 1.25}, "bader_charge_e": -1.58, "bader_charges_e": {"C1": -0.48, "C4": -0.1, "C6": -0.09, "C7": -0.14, "C9": -0.15, "C11": -0.13, "C13": -0.14, "O15": -1.01}, "work_function_eV": {"clean": 5.21, "with_it": 4.21}, "d_band_centre_of_the_bonded_atoms_when_clean_eV": -1.39, "moment_of_the_cell_μB": {"clean": 106.89, "with_it": 105.17}, "largest_move_of_a_slab_atom_Å": 0.11, "wavenumbers_cm-1": "1501i 74 105 159 240 263 294 308 342 357 395 459 476 521 562 582 654 714 739 748 749 772 836 853 868 957 962 1018 1036 1116 1144 1184 1213 1254 1281 1306 1338 1389 1413 2704 3011 3059 3067 3070 3090", "structure_Å": "C1 0.00 0.00 1.61; H2 -0.04 1.05 2.01; H3 1.45 -0.11 1.73; C4 -1.08 -0.81 2.09; H5 -1.88 -0.35 2.68; C6 -1.09 -2.25 1.99; C7 0.08 -3.13 1.97; H8 1.02 -2.82 2.43; C9 -0.41 -4.51 2.02; H10 0.19 -5.33 2.42; C11 -1.85 -4.48 2.09; H12 -2.46 -5.29 2.50; C13 -2.29 -3.09 2.07; H14 -3.21 -2.75 2.56; O15 2.61 0.20 1.39; Co(s) -1.30 -0.61 0.07; Co(s) 1.18 -0.67 0.02; Co(s) -0.08 1.53 0.02; Co(s) 0.01 -2.81 -0.02; Co(s) -1.26 -4.97 0.09; Co(s) -2.53 -2.81 0.05; Co(s) 3.71 -0.68 0.09; Co(s) 2.47 1.54 0.03"}}, "run_times": ["a search for a fragment's poses with the learned potential PET-MAD (78 atoms): 606 s on 16 vCPUs (AMD EPYC).", "a search for a step's saddles with the learned potential PET-MAD (79 atoms): 1,450 s on 16 vCPUs (AMD EPYC).", "rev-vdW-DF2 search for a saddle and its ends in our DFT code, with the learned potential PET-MAD choosing the steps, 2 runs (79 atoms): 690 to 2,089 s each on 16 vCPUs (AMD EPYC, Intel Xeon).", "rev-vdW-DF2 relaxation of a slab in our DFT code (64 atoms): 82 s on 16 vCPUs (Intel Xeon).", "rev-vdW-DF2 single point on a slab in our DFT code, with a search for lower electronic states, 3 runs (64 to 79 atoms): 138 to 347 s each on 16 vCPUs (Intel Xeon).", "r²SCAN+rVV10 single point on a slab in our DFT code, with a search for lower electronic states, 2 runs (64 to 79 atoms): 241 to 1,021 s each on 16 vCPUs (AMD EPYC, Intel Xeon).", "optB88-vdW single point on a slab in our DFT code, with a search for lower electronic states, 2 runs (64 to 79 atoms): 277 to 414 s each on 16 vCPUs (Intel Xeon).", "RPBE single point on a slab in our DFT code, with a search for lower electronic states, 2 runs (64 to 79 atoms): 124 to 291 s each on 16 vCPUs (AMD EPYC, Intel Xeon).", "searches for saddles and their ends with a learned potential, and not DFT (79 atoms): 17 s on one shared H100.", "rev-vdW-DF2 force constants of an adsorbate by finite differences in our DFT code, 3 runs (79 atoms): 382 to 980 s each on 16 vCPUs (AMD EPYC, Intel Xeon)."]}